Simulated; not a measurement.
{"formula": "C6H7Br2NO", "space_group": "P2_1/c", "property": "spin–orbit splittings at the band edges", "method": {"name": "r²SCAN with spin–orbit coupling", "program": "dft", "known_error": "In our tests on 11 semiconductors with no atom heavier than tellurium, r²SCAN's split-off energies were typically 5% under the measured ones (in Carrier and Wei, arXiv:cond-mat/0403409), while its gaps are usually too narrow, and its spin splittings have had only one test against measurement (Sakano et al., arXiv:1205.3005)."}, "notes": ["The bands, and so the gap, were made self-consistent with spin–orbit coupling, with no atom moved.", "The crystal has an inversion, which with time reversal keeps every level twofold, so no band's spins are split.", "Coordinates of k are in the reciprocal axes of the conventional cell.", "The remaining notes are on the crystal's structure and ground state.", "In a crystal of molecules, the gap in r²SCAN+rVV10 was typically 35 to 45% narrower than by G₀W₀ in our tests."], "structure": {"cell": {"a": 14.275, "b": 6.499, "c": 9.327, "beta": 107.98}, "sites": [["C", "4e", 0.071, 0.0857, 0.2746], ["C", "4e", 0.1565, 0.1751, 0.3909], ["C", "4e", 0.2004, 0.6687, 0.0221], ["C", "4e", 0.2334, 0.0072, 0.4438], ["C", "4e", 0.2975, 0.53, 0.8429], ["C", "4e", 0.3396, 0.0732, 0.4911], ["H", "4e", 0.0819, 0.1419, 0.9756], ["H", "4e", 0.1295, 0.7272, 0.9511], ["H", "4e", 0.1844, 0.2022, 0.8341], ["H", "4e", 0.1914, 0.6177, 0.1286], ["H", "4e", 0.253, 0.7052, 0.544], ["H", "4e", 0.284, 0.064, 0.2424], ["H", "4e", 0.3216, 0.6857, 0.8326], ["O", "4e", 0.1303, 0.2506, 0.0146], ["N", "4e", 0.0056, 0.0142, 0.183], ["Br", "4e", 0.3746, 0.1386, 0.9972], ["Br", "4e", 0.4344, 0.5757, 0.1493]], "relaxed_in": "r²SCAN+rVV10", "starting_structure": "a measured one from the Crystallography Open Database"}, "values": {"r²SCAN_gap_without_the_coupling_eV": 4.11, "r²SCAN_gap_with_the_coupling_eV": 4.07, "valence_top_at": "zone-boundary point k = (0.5, 0, 0)", "conduction_bottom_at": "near k = (0.5, 0.25, 0)", "valence_spin_splitting_meV": 0, "valence_spin_splitting_coefficient_α_eV_Å": 0, "conduction_spin_splitting_meV": 0, "conduction_spin_splitting_coefficient_α_eV_Å": 0}, "ground_state": {"method": "r²SCAN+rVV10", "program": "dft", "energy_above_hull_meV_per_atom": 399, "magnetic_order": "none"}, "notes_on_the_results": {"notes": ["Without the coupling, neither edge is a threefold level that lies clear of the other bands, so no split-off energy is given."]}, "run_times": {"this_property": ["r²SCAN single point, 2 runs (68 atoms): 13 s (12 k-points) and 28 s (48 k-points) on 16 vCPUs (Intel Xeon).", "r²SCAN single point with band energies, 2 runs (68 atoms, 12 k-points): 13 s (bands at 14 k-points) and 47 s (bands at 42 k-points) on 16 vCPUs (Intel Xeon).", "r²SCAN+SOC single point with band energies (68 atoms, 12 k-points, with a search for the band edges over many further k-points): 19 s on 16 vCPUs (AMD EPYC).", "Together these used 32 vCPU-minutes."]}}